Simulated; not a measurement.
{"series": "Ions by the loss of F from ReO2Fₙ, in the gas", "what_changes": "the number of F ligands, n", "about": "These values are gathered from the members' own records, and the series may have further members that aren't given here. A pair of members is compared in the methods that have both. The methods disagree on it if two put it in opposite orders, each by more than any stated margin, and it's otherwise too close to tell if one is within that margin. Signs are counted likewise. A percentage is null where the mean size is within the margin. Agreement between methods doesn't show that they're right.", "quantities": [{"quantity": "the threshold at 0 K of dissociative attachment, with the electron on what is lost, in eV", "methods_and_checks": ["A threshold is the least energy that an electron has to bring for the parts at rest, with no barrier or resonance calculated, and a negative one means that the step gives out energy. Single points in PySCF, in a triple-zeta basis with diffuse functions (quadruple zeta for CCSD(T)), on ωB97X-D3(BJ) structures, with a shared spin–orbit shift and, unless the value is vertical, zero-point energy. A member may never have been made. Each ion has the lowest form that any start reached. Other isomers weren't searched for, and may lie lower. Thresholds of attachment aren't checked against measurements."], "members": [{"member": "e⁻ + ReO2F → ReO2 + F⁻", "ωB97M-V": 2.73, "PBE0-D3(BJ)": 2.62, "r²SCAN-D4": 2.78, "B2GP-PLYP-D3(BJ)": 2.79, "CCSD(T)": 2.69}, {"member": "e⁻ + ReO2F2 → ReO2F + F⁻", "ωB97M-V": 0.85, "PBE0-D3(BJ)": 1.05, "r²SCAN-D4": 1.24, "B2GP-PLYP-D3(BJ)": 0.81, "CCSD(T)": 0.75}, {"member": "e⁻ + ReO2F3 → ReO2F2 + F⁻", "ωB97M-V": 0.65, "PBE0-D3(BJ)": 0.83, "r²SCAN-D4": 1.15, "B2GP-PLYP-D3(BJ)": 0.9, "CCSD(T)": 0.79}], "agreement": {"margin": 0.05, "all methods": {"on_each_member's_sign": {"agree": 3, "disagree": 0}, "on_each_pair's_order": {"agree": 2, "disagree": 1}}, "PBE0-D3(BJ) against ωB97M-V": {"on_each_member's_sign": {"agree": 3, "disagree": 0}, "on_each_pair's_order": {"agree": 3, "disagree": 0}, "mean_difference": 0.09, "mean_absolute_difference_as_percent_of_the_mean_size": 11.6, "mean_absolute_difference_in_changes_between_members_as_percent_of_their_mean_size": 14.9}, "r²SCAN-D4 against ωB97M-V": {"on_each_member's_sign": {"agree": 3, "disagree": 0}, "on_each_pair's_order": {"agree": 3, "disagree": 0}, "mean_difference": 0.313, "mean_absolute_difference_as_percent_of_the_mean_size": 22.2, "mean_absolute_difference_in_changes_between_members_as_percent_of_their_mean_size": 21.6}, "B2GP-PLYP-D3(BJ) against ωB97M-V": {"on_each_member's_sign": {"agree": 3, "disagree": 0}, "on_each_pair's_order": {"agree": 2, "disagree": 1}, "mean_difference": 0.09, "mean_absolute_difference_as_percent_of_the_mean_size": 8.3, "mean_absolute_difference_in_changes_between_members_as_percent_of_their_mean_size": 13.9}, "CCSD(T) against ωB97M-V": {"on_each_member's_sign": {"agree": 3, "disagree": 0}, "on_each_pair's_order": {"agree": 2, "disagree": 0, "too_close_to_tell": 1}, "mean_difference": 0.0, "mean_absolute_difference_as_percent_of_the_mean_size": 6.6, "mean_absolute_difference_in_changes_between_members_as_percent_of_their_mean_size": 11.5}}}, {"quantity": "the threshold at 0 K of dissociative ionisation, in eV", "methods_and_checks": ["A threshold is the least energy that an electron has to bring for the parts at rest, with no barrier or resonance calculated, and a negative one means that the step gives out energy. Single points in PySCF, in a triple-zeta basis with diffuse functions (quadruple zeta for CCSD(T)), on ωB97X-D3(BJ) structures, with a shared spin–orbit shift and, unless the value is vertical, zero-point energy. A member may never have been made. Each ion has the lowest form that any start reached. Other isomers weren't searched for, and may lie lower. The check that follows covers only the members that are marked as within it. On 16 measured thresholds of dissociative ionisation (of halomethanes, three hydrides and three carbonyls), ωB97M-V is off by a mean of 0.25 eV (2.1%), which passes the limit of 3% that was set beforehand, as do its trends."], "members": [{"member": "e⁻ + ReO2F → ReO2⁺ + F + 2 e⁻", "note": "The singlet of ReO2⁺ lies too close to its triplet to be sure of its spin.", "ωB97M-V": 15.4, "PBE0-D3(BJ)": 15.14, "r²SCAN-D4": 15.24, "B2GP-PLYP-D3(BJ)": 15.1, "CCSD(T)": 15.22}, {"member": "e⁻ + ReO2F2 → ReO2F⁺ + F + 2 e⁻", "ωB97M-V": 14.47, "PBE0-D3(BJ)": 14.36, "r²SCAN-D4": 14.46, "B2GP-PLYP-D3(BJ)": 14.35, "CCSD(T)": 14.27}, {"member": "e⁻ + ReO2F3 → ReO2F2⁺ + F + 2 e⁻", "ωB97M-V": 13.45, "PBE0-D3(BJ)": 13.36, "r²SCAN-D4": 13.53, "B2GP-PLYP-D3(BJ)": 13.29, "CCSD(T)": 13.39}], "agreement": {"margin": 0.05, "all methods": {"on_each_member's_sign": {"agree": 3, "disagree": 0}, "on_each_pair's_order": {"agree": 3, "disagree": 0}}, "PBE0-D3(BJ) against ωB97M-V": {"on_each_member's_sign": {"agree": 3, "disagree": 0}, "on_each_pair's_order": {"agree": 3, "disagree": 0}, "mean_difference": -0.153, "mean_absolute_difference_as_percent_of_the_mean_size": 1.1, "mean_absolute_difference_in_changes_between_members_as_percent_of_their_mean_size": 8.7}, "r²SCAN-D4 against ωB97M-V": {"on_each_member's_sign": {"agree": 3, "disagree": 0}, "on_each_pair's_order": {"agree": 3, "disagree": 0}, "mean_difference": -0.03, "mean_absolute_difference_as_percent_of_the_mean_size": 0.6, "mean_absolute_difference_in_changes_between_members_as_percent_of_their_mean_size": 12.3}, "B2GP-PLYP-D3(BJ) against ωB97M-V": {"on_each_member's_sign": {"agree": 3, "disagree": 0}, "on_each_pair's_order": {"agree": 3, "disagree": 0}, "mean_difference": -0.193, "mean_absolute_difference_as_percent_of_the_mean_size": 1.3, "mean_absolute_difference_in_changes_between_members_as_percent_of_their_mean_size": 9.2}, "CCSD(T) against ωB97M-V": {"on_each_member's_sign": {"agree": 3, "disagree": 0}, "on_each_pair's_order": {"agree": 3, "disagree": 0}, "mean_difference": -0.147, "mean_absolute_difference_as_percent_of_the_mean_size": 1.0, "mean_absolute_difference_in_changes_between_members_as_percent_of_their_mean_size": 7.2}}}, {"quantity": "the threshold at 0 K of dissociative attachment, with the electron on what remains, in eV", "methods_and_checks": ["A threshold is the least energy that an electron has to bring for the parts at rest, with no barrier or resonance calculated, and a negative one means that the step gives out energy. Single points in PySCF, in a triple-zeta basis with diffuse functions (quadruple zeta for CCSD(T)), on ωB97X-D3(BJ) structures, with a shared spin–orbit shift and, unless the value is vertical, zero-point energy. A member may never have been made. Each ion has the lowest form that any start reached. Other isomers weren't searched for, and may lie lower. Thresholds of attachment aren't checked against measurements."], "members": [{"member": "e⁻ + ReO2F → ReO2⁻ + F", "ωB97M-V": 3.45, "PBE0-D3(BJ)": 3.48, "r²SCAN-D4": 3.79, "B2GP-PLYP-D3(BJ)": 3.7, "CCSD(T)": 3.57}, {"member": "e⁻ + ReO2F2 → ReO2F⁻ + F", "ωB97M-V": 1.93, "PBE0-D3(BJ)": 2.08, "r²SCAN-D4": 2.41, "B2GP-PLYP-D3(BJ)": 2.12, "CCSD(T)": 1.97}, {"member": "e⁻ + ReO2F3 → ReO2F2⁻ + F", "ωB97M-V": 1.24, "PBE0-D3(BJ)": 1.5, "r²SCAN-D4": 1.99, "B2GP-PLYP-D3(BJ)": 1.64, "CCSD(T)": 1.38}], "agreement": {"margin": 0.05, "all methods": {"on_each_member's_sign": {"agree": 3, "disagree": 0}, "on_each_pair's_order": {"agree": 3, "disagree": 0}}, "PBE0-D3(BJ) against ωB97M-V": {"on_each_member's_sign": {"agree": 3, "disagree": 0}, "on_each_pair's_order": {"agree": 3, "disagree": 0}, "mean_difference": 0.147, "mean_absolute_difference_as_percent_of_the_mean_size": 6.6, "mean_absolute_difference_in_changes_between_members_as_percent_of_their_mean_size": 10.4}, "r²SCAN-D4 against ωB97M-V": {"on_each_member's_sign": {"agree": 3, "disagree": 0}, "on_each_pair's_order": {"agree": 3, "disagree": 0}, "mean_difference": 0.523, "mean_absolute_difference_as_percent_of_the_mean_size": 23.7, "mean_absolute_difference_in_changes_between_members_as_percent_of_their_mean_size": 18.6}, "B2GP-PLYP-D3(BJ) against ωB97M-V": {"on_each_member's_sign": {"agree": 3, "disagree": 0}, "on_each_pair's_order": {"agree": 3, "disagree": 0}, "mean_difference": 0.28, "mean_absolute_difference_as_percent_of_the_mean_size": 12.7, "mean_absolute_difference_in_changes_between_members_as_percent_of_their_mean_size": 9.5}, "CCSD(T) against ωB97M-V": {"on_each_member's_sign": {"agree": 3, "disagree": 0}, "on_each_pair's_order": {"agree": 3, "disagree": 0}, "mean_difference": 0.1, "mean_absolute_difference_as_percent_of_the_mean_size": 4.5, "mean_absolute_difference_in_changes_between_members_as_percent_of_their_mean_size": 4.5}}}]}